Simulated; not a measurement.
{"formula": "Ba3SrBiO6", "space_group": "R-3", "property": "electronic permittivity and Born charges", "method": {"name": "HSE06 perturbation theory, with the ions held, on the structure from r²SCAN", "program": "dft", "known_error": "In our tests of HSE06 on 19 crystals without moments, the electronic permittivity was typically 2% from the measured one, and at worst 35% too low."}, "notes": ["The indices and the reflectance, at normal incidence, hold well below the gap and above the vibrations, and the polarisability is by Clausius and Mossotti's relation. A single permittivity is a mean over directions, and the single index and the reflectance follow from the mean electronic permittivity. The principal indices are listed lowest first, and the birefringence is their spread.", "Tensors have x along a and y in the plane of a and b, and a Born tensor is that of the atom at its site's listed position, with a row for each direction of the field. An element's sites are numbered in the structure's order.", "The structure's stability wasn't tested in HSE06.", "The values leave out spin–orbit coupling."], "caution": "Some of these results are doubtful; see the notes after them.", "structure": {"cell": {"a": 10.605, "c": 12.554}, "sites": [["Ba", "18f", 0.0043, 0.3608, 0.2489], ["Sr", "6c", 0, 0, 0.2524], ["Bi", "3a", 0, 0, 0], ["Bi", "3b", 0, 0, 0.5], ["O", "18f", 0.0183, 0.1858, 0.3837], ["O", "18f", 0.0273, 0.8525, 0.899]], "relaxed_in": "r²SCAN", "starting_structure": "a guess, made by putting other elements into another crystal's structure, and relaxing or resizing it with learned potentials"}, "values": {"electronic_permittivity": 4.08, "refractive_index": 2.02, "principal_refractive_indices": [2.008, 2.008, 2.043], "birefringence": 0.035, "reflectance_below_the_gap": 0.114, "electronic_polarisability_Å3_per_formula_unit": 24.6, "electronic_permittivity_tensor": [[4.03, 0, 0], [0, 4.03, 0], [0, 0, 4.17]], "born_charges_e": [{"site": "Ba", "mean": 2.72, "tensor": [[2.81, 0.06, -0.27], [0.07, 2.81, -0.32], [-0.22, -0.32, 2.53]]}, {"site": "Sr", "mean": 2.35, "tensor": [[1.78, 0, 0], [0, 1.78, 0], [0, 0, 3.47]]}, {"site": "Bi1", "mean": 4.33, "tensor": [[4.28, 0.11, 0], [-0.11, 4.28, 0], [0, 0, 4.44]]}, {"site": "Bi2", "mean": 4.31, "tensor": [[4.03, -0.14, 0], [0.14, 4.03, 0], [0, 0, 4.88]]}, {"site": "O1", "mean": -2.66, "tensor": [[-2.15, 0.62, -0.42], [0.45, -2.97, 0.95], [-0.44, 0.87, -2.86]]}, {"site": "O2", "mean": -2.28, "tensor": [[-2.17, 0.19, 0.2], [0.34, -2.29, -0.31], [0.18, -0.27, -2.38]]}]}, "ground_state": {"method": "r²SCAN", "program": "dft", "energy_above_hull_meV_per_atom": 7, "magnetic_order": "none"}, "notes_on_the_results": {"notes": ["Where the gap without exact exchange is narrow or closed, as it is here, HSE06's electronic permittivity can be far off. In our test on PbS, as HSE06 relaxed it, it was 24% too low.", "The remaining notes are on the crystal's structure and ground state.", "At its size, the gap in r²SCAN is typically 20 to 40% too narrow, by our tests, and can be under half the real one."]}, "run_times": {"this_property": ["HSE06 single point (22 atoms, 3×3×3 k-mesh): 17 s on 16 vCPUs (AMD EPYC).", "HSE06 DFPT permittivity and Born charges with their ground state (22 atoms, 3×3×3 k-mesh, further k-points of its own for the field's response): 2.5 min on 32 vCPUs (Intel Xeon).", "Together these used 86 vCPU-minutes."]}}